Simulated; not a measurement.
{"formula": "Sc3PtZn", "space_group": "Cmcm", "property": "magnetic ordering temperature, exchange couplings and magnons", "method": {"name": "r²SCAN linear response, with a classical Monte Carlo", "program": "The DFT code and UppASD 6.0.2"}, "notes": ["The spins are turned slightly, with all the electrons free to relax, and the energy is mapped on E = −Σ J e·e over pairs of unit vectors, so a positive J favours parallel spins.", "The Curie–Weiss temperature is much rougher than an ordering temperature, and can have the wrong sign where couplings compete.", "A coupling's neighbours are the number of such pairs that an atom of its first site has, on average.", "An element's sites are numbered as they come in the structure.", "The values leave out spin–orbit coupling.", "The remaining notes are on the crystal's structure and ground state.", "r²SCAN can give a metal moments that are too large, or that the real one lacks, and can choose the wrong order."], "caution": "Some of these results are doubtful; see the notes after them.", "values": {"neel_temperature_K": 173, "mean_field_temperature_K": 408, "curie_weiss_temperature_K": 390, "model_keeps_the_order": true, "magnon_bandwidth_meV": 641, "fastest_magnon_speed_km_per_s": 11, "mean_spins_with_what_they_induce_μB": {"Sc1": 0.62, "Sc3": 0.63}, "chief_couplings": [{"pair": "Sc1–Sc1", "distance_Å": 3.24, "neighbours": 2, "spins": "parallel", "J_meV": 26.4}, {"pair": "Sc1–Sc1", "distance_Å": 4.68, "neighbours": 2, "spins": "parallel", "J_meV": -7.9}, {"pair": "Sc1–Sc1", "distance_Å": 4.68, "neighbours": 2, "spins": "parallel", "J_meV": -5.4}, {"pair": "Sc1–Sc1", "distance_Å": 5.69, "neighbours": 4, "spins": "parallel", "J_meV": -1.8}, {"pair": "Sc1–Sc3", "distance_Å": 3.25, "neighbours": 2, "spins": "parallel", "J_meV": 26.7}, {"pair": "Sc1–Sc3", "distance_Å": 3.31, "neighbours": 4, "spins": "parallel", "J_meV": 6.8}, {"pair": "Sc1–Sc3", "distance_Å": 8.06, "neighbours": 4, "spins": "opposed", "J_meV": -0.7}, {"pair": "Sc3–Sc3", "distance_Å": 3.27, "neighbours": 2, "spins": "parallel", "J_meV": 26.6}, {"pair": "Sc3–Sc3", "distance_Å": 4.68, "neighbours": 2, "spins": "parallel", "J_meV": -6.9}, {"pair": "Sc3–Sc3", "distance_Å": 4.68, "neighbours": 2, "spins": "parallel", "J_meV": -4.3}]}, "structure": {"cell": {"a": 4.677, "b": 17.65, "c": 4.678}, "sites": [["Sc", "4c", 0, 0.0634, 0.25], ["Sc", "4c", 0, 0.2498, 0.25], ["Sc", "4c", 0, 0.4354, 0.25], ["Pt", "4c", 0, 0.6593, 0.25], ["Zn", "4c", 0, 0.8465, 0.25]], "relaxed_in": "r²SCAN", "starting_structure": "a calculated one from the Alexandria database"}, "ground_state": {"method": "r²SCAN", "program": "dft", "energy_above_hull_meV_per_atom": 88, "magnetic_order": "antiferromagnetic", "kind_of_order_is_decided_in_this_method": false}, "notes_on_the_results": {"notes": ["In this calculation it is a metal.", "All of one atom's couplings add up to: Sc1 +102, Sc3 +109 meV. In such a sum each counts as positive where it favours this order. The model fades them out between 12 and 24 Å, and each sum is of the faded ones, though the chief couplings are given whole. In the model, parallel spins lie 2.2 meV per spin above this order, with the structure held.", "In the model this order is stable against every small turn, so no spiral, canting or other order lies lower.", "Moments this small change their size as they turn, which the model leaves out, so the temperatures may be wrong by a factor of two or more. Couplings that oppose this order cancel 32% of those that favour it. The Monte Carlo's figure is sensitive to errors in that share.", "The magnons are from linear spin-wave theory without anisotropy. The long waves' speed in the slowest direction couldn't be settled. The higher magnons would be broadened by the electrons' spin flips. The model holds these small moments at a fixed size, so its magnons may be far off.", "The response is on a k-mesh of 363 points, with a smearing of 0.1 eV.", "A metal's distant couplings converge slowly. In our test on 142 metals of up to 16 atoms, by the force theorem, a k-mesh 1.5 times as fine, with the couplings faded out by 36 Å, changed the mean-field temperature by a median 1%. It changed those stiffnesses and magnon speeds that we would give as values by a median 3%, and one in ten by over 14%, and it reversed the order's stability against small turns in 9 of the metals.", "The remaining notes are on the crystal's structure and ground state.", "The magnetic order is undecided, since the lowest states are too close to rank with confidence."]}, "run_times": {"this_property": ["r²SCAN single point (20 atoms, 36 k-points, spin-polarised, light settings): 15 s on 4 vCPUs (AMD EPYC).", "r²SCAN single point with exchange couplings (20 atoms, 363 k-points, spin-polarised): 28 min on 60 vCPUs (Intel Xeon).", "UppASD, classical Heisenberg Monte Carlo temperature scan with the model's ground state and spin waves (8 spins and 4,784 couplings per cell, supercells of some thousands of spins): 4.9 min on 4 vCPUs (AMD EPYC).", "Together these used 29 vCPU-hours."]}}